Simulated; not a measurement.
{"material": "amorphous SiO₂/largely crystalline HfO₂ with an oxide layer of 75% Al and 25% Te", "family": "dipole layers between amorphous silica and largely crystalline hafnia", "design": {"dopant": "Al", "codopant": "Te", "share": 25}, "added_cations_1e14_per_cm2": {"Al": 5.44, "Te": 1.81}, "method": "Learned potentials made this structure. NEP89 quenched the two films, and PET-MAD relaxed them, and then, with every mass set to 25 u, melted the middle of the stack at 5000 K, held it at 3200 K for 4.5 ps, cooled it to 1400 K in 9 ps and then to 100 K, and relaxed it. r²SCAN at 500 eV (PAW, Γ point, dipole correction) then relaxed it for up to 12 steps, towards 0.12 eV/Å. Atoms tagged 0 stayed where the potentials put them, and those tagged 2 moved as one body. The undoped stacks' and crystalline oxides' values were calculated beforehand in the DFT code, with the same PAW files. A threshold shift is the vacuum step of a blank, which is the same stack with a layer of HfO₂, less this stack's.", "check_against_measurements": "This method missed its check: for six elements, differences between mean shifts were 0.32 V off, where 0.25 was allowed and predicting no change gives 0.44. That supports a large change's direction, and not its size. The other quantities are unchecked. Measured with Al alone, in other stacks: +40 mV for each 10¹⁴/cm² (Suarez-Segovia et al., IEEE Electron Device Letters), and +0.12 V for 0.56 nm of its oxide (Zheng et al., IEEE Transactions on Electron Devices, 2022). No measured shift was compared for Te.", "limits": "There is no silicon channel, gate metal or fixed charge, and the layer was put at the interface by hand. The potentials have no explicit long-range electrostatics. PET-MAD's energies favour large dipoles more than r²SCAN's do, so it probably exaggerates differences between layers. The slab's free faces can set its gap. The melt's height is fixed by an assumed volume for each oxide, which the added thickness mostly repeats.", "note": "This is one small glass. Its step scatters from glass to glass by 0.6 to 1.2 V, depending on the layer, so only the mean of many is a prediction. A state's shares are as the DFT code divides it among the atoms, and another division would give other shares.", "zero_of_the_shifts": "The blank only adds HfO₂ to HfO₂, which should shift nothing, yet its vacuum step lies 0.26 ± 0.05 V from that of the stack with no layer, for an unknown cause. So the zero of these shifts is unsure by about that much, and those from the blank were mostly more negative than the measured ones. This layer's mean shift is negative from the blank and positive from the stack with no layer, so the calculation doesn't show which way it moves a threshold.", "threshold_shift_of_all_cells_V": {"mean": -0.056, "standard_error": 0.079, "cells": 127, "mean_from_the_stack_with_no_layer": 0.21}, "r2SCAN": {"vacuum_step_hafnia_less_silica_eV": -0.845, "slab_gap_eV": 3.847, "highest_filled_state_shares": {"O": 0.94, "Si": 0.0, "Hf": 0.01, "Al": 0.05, "Te": 0.0}, "lowest_empty_state_shares": {"O": 0.43, "Si": 0.0, "Hf": 0.18, "Al": 0.01, "Te": 0.38}, "threshold_shift_V": -0.782, "largest_force_left_eV_per_angstrom": 0.114, "dopants": {"Al": {"effective_coordination_number": 3.98, "oxygen_bond_angstrom": 1.786, "share_of_its_oxygens_on_Si": 0.32, "share_of_its_oxygens_on_Hf": 0.58}, "Te": {"effective_coordination_number": 3.8, "oxygen_bond_angstrom": 1.979, "share_of_its_oxygens_on_Si": 0.12, "share_of_its_oxygens_on_Hf": 0.88}}, "Si_O_Si_bridges": 45, "oxygens_on_one_Si": 6, "O_O_bonds": 0}, "structure_from_the_learned_potentials": {"cell_angstrom": [10.5, 10.5, 29.0], "elements": "O O O Si O Si Si Si O O O O O O Si O Si Si O O O O O O Si O Si O O Si Si Si O Si O O O Si Si O O O O O O O O Si O O O Si O Si O O O O O O Si O Si O Si O Si O Si O Si O O O O O O O Hf O O O O O O Hf Hf Hf O Hf O Hf O O Hf O O O O O O O O O O Hf O O Hf O O O O Hf O Hf Hf O O O O Hf O Hf O O Hf O O O Hf Hf O O Hf Hf Hf Hf O Hf Hf O O Hf O O O Al Al Te O Al O O Al O O O O O Te Al O Al O", "tags": "101000111111111001111000110001010101111100111011101011100000001001110000112112112122122211111222121211211222112211112222212112211111212222212221111111111111111111111", "positions_angstrom": [[4.704, 7.929, 11.222], [4.009, 0.845, 5.796], [1.324, 2.534, 12.143], [4.506, 9.771, 5.911], [3.148, 3.468, 6.263], [2.521, 4.906, 6.86], [3.462, 5.031, 9.802], [9.185, 2.927, 9.276], [4.788, 0.062, 12.228], [0.147, 5.041, 11.637], [9.172, 3.002, 12.627], [9.142, 8.608, 12.402], [2.334, 5.95, 10.425], [7.84, 6.818, 13.778], [5.122, 1.657, 12.201], [4.399, 2.02, 8.156], [7.486, 9.611, 6.102], [3.778, 2.093, 9.693], [4.074, 2.333, 13.148], [2.523, 1.107, 10.181], [6.663, 8.985, 12.522], [7.993, 0.663, 5.961], [10.472, 0.589, 6.345], [8.596, 8.468, 5.688], [5.476, 9.344, 11.465], [7.13, 6.87, 11.158], [9.773, 7.464, 6.244], [3.448, 8.718, 5.2], [9.188, 4.302, 8.373], [1.081, 1.47, 10.851], [3.411, 1.947, 6.858], [7.703, 7.752, 12.462], [0.634, 7.739, 5.354], [0.128, 3.682, 12.56], [2.069, 1.305, 7.517], [0.341, 0.117, 11.411], [1.498, 7.008, 12.659], [9.348, 9.899, 11.409], [1.048, 6.416, 11.241], [8.007, 2.958, 10.374], [2.666, 6.396, 6.152], [0.243, 10.16, 8.741], [8.954, 9.184, 9.991], [3.098, 3.501, 10.084], [2.911, 4.786, 13.271], [9.349, 5.873, 6.171], [5.889, 9.769, 9.915], [2.514, 6.27, 13.753], [0.407, 7.571, 10.265], [8.902, 1.745, 8.239], [5.075, 1.975, 10.61], [9.834, 4.478, 6.885], [4.941, 5.423, 10.346], [8.012, 2.206, 11.821], [0.093, 2.457, 9.987], [1.863, 9.152, 7.04], [10.144, 7.732, 7.821], [6.03, 9.548, 5.329], [9.42, 3.087, 6.079], [0.948, 4.583, 7.033], [9.185, 1.55, 6.639], [3.348, 5.159, 8.217], [5.653, 6.868, 10.407], [7.209, 9.273, 7.665], [2.166, 7.961, 5.925], [6.616, 2.193, 12.62], [10.235, 8.614, 9.179], [9.465, 7.794, 16.067], [1.078, 0.036, 7.401], [4.611, 9.432, 7.508], [5.838, 8.989, 8.463], [5.655, 7.423, 8.851], [10.384, 2.508, 18.461], [5.415, 8.496, 16.166], [1.63, 4.398, 23.748], [4.757, 1.182, 16.409], [7.851, 9.169, 17.757], [4.068, 0.889, 23.798], [9.284, 0.985, 17.508], [5.75, 4.35, 20.086], [1.665, 2.651, 21.791], [5.014, 4.034, 16.419], [1.628, 0.898, 23.744], [6.881, 7.892, 23.749], [0.453, 0.842, 20.235], [5.506, 4.392, 22.275], [0.258, 4.395, 22.273], [8.174, 6.141, 23.373], [8.551, 6.163, 18.158], [7.271, 2.635, 19.685], [8.104, 2.963, 17.515], [1.698, 6.406, 19.695], [5.42, 9.756, 18.304], [4.071, 4.391, 23.799], [5.506, 0.89, 22.276], [9.319, 0.894, 23.8], [5.735, 6.174, 18.199], [1.667, 9.643, 21.79], [0.0, 9.835, 18.084], [9.322, 4.393, 23.798], [2.66, 0.222, 17.648], [0.444, 7.991, 20.07], [9.637, 2.646, 21.983], [3.25, 2.91, 18.709], [0.644, 6.576, 17.942], [8.172, 9.641, 23.374], [9.642, 9.646, 21.985], [4.389, 2.641, 21.985], [7.023, 9.6, 19.705], [0.826, 4.492, 20.041], [6.916, 6.144, 21.789], [9.64, 6.143, 21.979], [3.028, 5.598, 18.357], [4.641, 4.38, 18.315], [8.286, 7.959, 19.905], [9.564, 4.404, 17.818], [8.171, 2.643, 23.375], [4.391, 9.64, 21.982], [6.917, 9.637, 21.792], [6.881, 4.395, 23.745], [1.63, 7.892, 23.742], [4.278, 1.058, 18.668], [1.667, 6.14, 21.786], [9.524, 7.98, 18.182], [3.182, 7.399, 16.703], [4.391, 6.141, 21.982], [0.255, 0.896, 22.275], [5.745, 0.917, 20.204], [2.921, 0.784, 20.077], [5.829, 2.494, 18.207], [1.604, 9.817, 19.475], [1.486, 2.536, 19.687], [9.322, 7.891, 23.795], [8.177, 0.854, 19.379], [0.258, 7.892, 22.27], [5.509, 7.89, 22.275], [2.922, 6.14, 23.371], [2.921, 2.642, 23.374], [4.071, 7.89, 23.799], [7.205, 6.158, 19.677], [2.922, 9.639, 23.373], [6.914, 2.641, 21.792], [6.878, 0.892, 23.745], [4.541, 7.799, 18.137], [5.734, 7.881, 20.099], [2.937, 8.127, 19.388], [7.348, 0.725, 16.441], [2.627, 3.109, 13.612], [1.931, 5.982, 16.802], [6.268, 2.509, 16.189], [1.573, 6.207, 15.102], [3.857, 8.31, 15.272], [9.079, 4.978, 15.842], [8.36, 4.319, 19.758], [3.059, 0.706, 15.904], [2.341, 2.216, 15.196], [8.364, 0.638, 11.667], [3.115, 9.815, 14.957], [1.012, 4.283, 16.864], [3.805, 7.17, 13.991], [9.575, 6.458, 14.772], [0.797, 2.992, 15.654], [0.655, 3.799, 14.071], [6.477, 9.726, 16.763], [10.176, 1.713, 15.953]]}, "structure_after_r2SCAN": {"cell_angstrom": [10.5, 10.5, 29.0], "elements": "O O O Si O Si Si Si O O O O O O Si O Si Si O O O O O O Si O Si O O Si Si Si O Si O O O Si Si O O O O O O O O Si O O O Si O Si O O O O O O Si O Si O Si O Si O Si O Si O O O O O O O Hf O O O O O O Hf Hf Hf O Hf O Hf O O Hf O O O O O O O O O O Hf O O Hf O O O O Hf O Hf Hf O O O O Hf O Hf O O Hf O O O Hf Hf O O Hf Hf Hf Hf O Hf Hf O O Hf O O O Al Al Te O Al O O Al O O O O O Te Al O Al O", "tags": "101000111111111001111000110001010101111100111011101011100000001001110000112112112122122211111222121211211222112211112222212112211111212222212221111111111111111111111", "positions_angstrom": [[4.629, 8.035, 11.197], [4.009, 0.845, 5.796], [1.242, 2.744, 12.196], [4.506, 9.771, 5.911], [3.148, 3.468, 6.263], [2.521, 4.906, 6.86], [3.421, 5.102, 9.808], [9.146, 2.943, 9.273], [4.68, 0.195, 12.194], [0.051, 5.191, 11.55], [9.088, 3.138, 12.61], [9.063, 8.756, 12.379], [2.275, 6.03, 10.381], [7.735, 7.075, 13.813], [5.035, 1.792, 12.201], [4.399, 2.02, 8.156], [7.486, 9.611, 6.102], [3.746, 2.161, 9.688], [3.972, 2.539, 13.085], [2.475, 1.22, 10.234], [6.574, 9.158, 12.477], [7.993, 0.663, 5.961], [10.472, 0.589, 6.345], [8.596, 8.468, 5.688], [5.375, 9.469, 11.429], [7.058, 6.984, 11.197], [9.773, 7.464, 6.244], [3.448, 8.718, 5.2], [9.188, 4.302, 8.373], [1.048, 1.622, 10.921], [3.411, 1.947, 6.858], [7.613, 7.934, 12.447], [0.634, 7.739, 5.354], [0.009, 3.894, 12.549], [2.069, 1.305, 7.517], [0.288, 0.26, 11.429], [1.46, 7.184, 12.587], [9.302, 10.034, 11.376], [1.002, 6.523, 11.21], [7.944, 3.017, 10.346], [2.666, 6.396, 6.152], [0.243, 10.16, 8.741], [8.908, 9.284, 9.966], [3.065, 3.571, 10.088], [2.952, 5.125, 13.336], [9.349, 5.873, 6.171], [5.826, 9.832, 9.878], [2.493, 6.621, 13.755], [0.345, 7.665, 10.259], [8.902, 1.745, 8.239], [5.047, 2.078, 10.603], [9.834, 4.478, 6.885], [4.878, 5.505, 10.396], [7.936, 2.311, 11.817], [0.058, 2.547, 10.003], [1.863, 9.152, 7.04], [10.144, 7.732, 7.821], [6.03, 9.548, 5.329], [9.42, 3.087, 6.079], [0.948, 4.583, 7.033], [9.185, 1.55, 6.639], [3.348, 5.159, 8.217], [5.593, 6.949, 10.432], [7.209, 9.273, 7.665], [2.166, 7.961, 5.925], [6.542, 2.292, 12.629], [10.178, 8.658, 9.163], [9.255, 8.43, 15.986], [1.078, 0.036, 7.401], [4.611, 9.432, 7.508], [5.838, 8.989, 8.463], [5.655, 7.423, 8.851], [10.125, 3.223, 18.468], [5.205, 9.212, 16.152], [1.393, 5.162, 23.697], [4.61, 1.838, 16.381], [7.659, 9.928, 17.678], [3.832, 1.653, 23.747], [9.062, 1.68, 17.489], [5.534, 5.083, 20.035], [1.428, 3.415, 21.741], [4.826, 4.758, 16.383], [1.392, 1.662, 23.694], [6.644, 8.656, 23.698], [0.233, 1.584, 20.185], [5.269, 5.156, 22.224], [0.021, 5.158, 22.222], [7.938, 6.905, 23.322], [8.343, 6.879, 18.132], [7.06, 3.393, 19.646], [7.876, 3.716, 17.506], [1.462, 7.162, 19.654], [5.24, 10.499, 18.279], [3.834, 5.155, 23.748], [5.269, 1.654, 22.225], [9.082, 1.658, 23.75], [5.51, 6.92, 18.168], [1.43, 10.406, 21.74], [-0.205, 10.547, 18.038], [9.085, 5.157, 23.747], [2.514, 0.827, 17.607], [0.205, 8.727, 20.005], [9.401, 3.41, 21.932], [3.051, 3.637, 18.668], [0.43, 7.234, 17.87], [7.936, 10.405, 23.323], [9.406, 10.41, 21.934], [4.152, 3.405, 21.934], [6.828, 10.35, 19.667], [0.56, 5.243, 19.969], [6.679, 6.907, 21.738], [9.404, 6.907, 21.928], [2.819, 6.299, 18.392], [4.436, 5.116, 18.271], [8.061, 8.709, 19.835], [9.431, 5.128, 17.856], [7.934, 3.407, 23.325], [4.154, 10.404, 21.932], [6.68, 10.401, 21.741], [6.644, 5.159, 23.694], [1.394, 8.656, 23.691], [4.069, 1.798, 18.632], [1.43, 6.904, 21.735], [9.299, 8.692, 18.089], [2.99, 8.043, 16.672], [4.154, 6.904, 21.932], [0.018, 1.66, 22.224], [5.509, 1.681, 20.156], [2.682, 1.539, 20.014], [5.618, 3.228, 18.151], [1.382, 10.551, 19.425], [1.268, 3.281, 19.64], [9.086, 8.655, 23.744], [7.954, 1.594, 19.365], [0.021, 8.656, 22.219], [5.272, 8.654, 22.225], [2.685, 6.904, 23.32], [2.684, 3.406, 23.323], [3.834, 8.654, 23.748], [6.986, 6.902, 19.631], [2.686, 10.403, 23.322], [6.678, 3.405, 21.742], [6.641, 1.655, 23.694], [4.328, 8.556, 18.11], [5.506, 8.639, 20.053], [2.704, 8.857, 19.347], [7.156, 1.478, 16.417], [2.599, 3.449, 13.576], [1.776, 6.592, 16.806], [6.102, 3.248, 16.175], [1.536, 6.621, 15.081], [3.686, 8.874, 15.212], [9.017, 5.596, 15.869], [8.146, 5.068, 19.758], [2.934, 1.255, 15.877], [2.219, 2.76, 15.198], [8.298, 0.751, 11.642], [2.968, 10.391, 14.889], [0.905, 4.876, 16.906], [3.692, 7.655, 13.982], [9.484, 7.035, 14.773], [0.698, 3.611, 15.661], [0.508, 4.257, 14.013], [6.236, 10.494, 16.725], [10.04, 2.37, 15.983]]}, "run_times": ["melt and quench of 2 cells with the learned potential PET-MAD, 64 runs (165 atoms): 1,908 to 4,987 s each on 4 vCPUs (AMD EPYC, Intel Xeon).", "r²SCAN relaxation, 128 runs (165 atoms): 108 to 736 s each on 16 vCPUs (AMD EPYC, Intel Xeon).", "HSE06 single point, 4 runs (165 atoms): 373 to 729 s each on 16 vCPUs (AMD EPYC, Intel Xeon)."]}